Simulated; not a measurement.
{"formula": "AgCuSnTe3", "space_group": "P2_1/m", "property": "surface energy and work function", "of": {"face": "(0 0 1)", "termination": "AgTe2, with Sn at 0.14 Å beneath it as cut"}, "method": {"name": "r²SCAN+rVV10 on a slab", "program": "dft", "known_error": "In our r²SCAN tests, work functions were 0.2 eV too low on average and up to 0.7 (37 faces of 16 crystals), and five elements' mean surface energies within 21% of measurement; compounds' are untested."}, "notes": ["The surface stress is rough: in our test on one face of a metal, it went from 0.8 to 1.9 N/m with the mesh and the thickness.", "The cut breaks 5.6 Ag–Te (2.87 Å) and 5.6 Sn–Te (3.00 Å) bonds per nm², for the two new faces together.", "The slab is bare and stoichiometric. A learned potential (PET-OMat) chose its cut and starting positions, from which r²SCAN+rVV10 relaxed it. A reconstruction may have been missed, and no other thickness was tried.", "The values leave out spin–orbit coupling."], "caution": "Some of these results are doubtful; see the notes after them.", "structure": {"cell": {"a": 8.3, "b": 4.295, "c": 8.791, "beta": 85.86}, "sites": [["Ag", "2e", 0.1413, 0.25, 0.3345], ["Cu", "2e", 0.5786, 0.25, 0.9912], ["Sn", "2e", 0.6427, 0.25, 0.3208], ["Te", "2e", 0.0969, 0.25, 0.6611], ["Te", "2e", 0.2484, 0.25, 1.0138], ["Te", "2e", 0.6167, 0.25, 0.6632]], "relaxed_in": "r²SCAN+rVV10", "starting_structure": "a calculated one from the Alexandria database", "slab": {"atoms": 24, "thickness_A": 17.5, "surface_cell": {"a": 4.29, "b": 8.3, "gamma": 90.0}}}, "values": {"surface_energy_J_per_m2": 0.38, "work_function_eV": 4.59, "tensile_surface_stress_averaged_over_directions_N_per_m": 0.4, "outer_atoms_move_out_from_slab_middle_A": {"Ag": -0.42, "Te": {"least": -0.23, "greatest": 0.48}}}, "ground_state": {"method": "r²SCAN+rVV10", "program": "dft", "energy_above_hull_meV_per_atom": 84, "magnetic_order": "none"}, "notes_on_the_results": {"notes": ["The atoms of so soft a crystal can stay where the learned potential left them, with forces under the limit, so the outer atoms' moves are unsure.", "Another cut of this face gives 0.29 J/m², as the mean of its two sides."]}, "run_times": {"this_property": ["The learned potential PET-OMat, first guess at the structure, which DFT may not use (12 atoms): 10 s on 4 vCPUs (Intel Xeon).", "The learned potential PET-OMat, screening and relaxations of candidate slabs, 3 runs (at most 112 atoms): from 54 s (1 face) to 6.9 min (14 faces) on 16 vCPUs, summing to 9.2 min.", "r²SCAN+rVV10 relaxation in a fixed cell, 2 runs (24 atoms, 45 k-points, cell with vacuum): 6 s (11 steps) and 8 s (10 steps) on one H100 GPU.", "r²SCAN+rVV10 relaxation in a fixed cell (48 atoms, 25 k-points, cell with vacuum, 12 steps): 5.7 min on 16 vCPUs (AMD EPYC).", "r²SCAN+rVV10 single point, 2 runs (cell with vacuum): 5 s (24 atoms, 91 k-points) and 7 s (48 atoms, 49 k-points) on one H100 GPU.", "r²SCAN+rVV10 single point, 4 runs: from 30 s (12 atoms, 715 k-points) to 80 s (24 atoms, 392 k-points) on 16 vCPUs (AMD EPYC), summing to 3.3 min.", "r²SCAN+rVV10 relaxation in a fixed cell, 4 runs (24 atoms, cell with vacuum): from 61 s (45 k-points, 6 steps) to 2.6 min (36 k-points, 15 steps) on 16 vCPUs (AMD EPYC), summing to 6.8 min.", "r²SCAN+rVV10 single point, 5 runs: from 30 s (12 atoms, 728 k-points) to 53 s (24 atoms, 91 k-points, cell with vacuum) on 16 vCPUs (AMD EPYC), summing to 3.5 min.", "Together these used 7.6 vCPU-hours and 27 s of an H100.", "These runs were for 7 cuts of its faces together."]}}